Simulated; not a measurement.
{"formula": "AcGaIO6", "space_group": "P312", "property": "relaxed structure and formation energy", "method": {"name": "r²SCAN", "program": "our DFT code", "known_error": "On oxides and halides in our tests, it missed measured formation enthalpies by 0.07 eV per atom and volumes by 1% on average."}, "notes": ["A learned potential took the relaxation's first steps, and DFT finished it. No distortion of lower symmetry was looked for, except any that an order of spins or orbitals brings, so the crystal may be unstable against one.", "The values with spin–orbit coupling rest on a further run, with no atom moved and the spins started along c. All the others leave it out. In our tests on six compounds, our DFT code and VASP differed by 0.01 eV per atom on average in the coupling's effect on the formation energy.", "The hull is built from a list of measured and predicted phases of these elements, in the same method. Most of those were relaxed by a learned potential and then loosely by DFT, which in a few left the potential's cell as it was.", "Our list of phases has no other structure of this formula, so none was compared.", "Actinium has no stable isotope, so this crystal is radioactive.", "Without a U, r²SCAN can turn an insulating oxide or halide with moments into a metal.", "r²SCAN can give a metal moments that are too large, or that the real one lacks, and can choose the wrong order."], "caution": "Some of these results are doubtful; see the notes after them.", "structure": {"cell": {"a": 5.265, "c": 5.423}, "sites": [["Ga", "1a", 0, 0, 0], ["Ac", "1d", "1/3", "2/3", 0.5], ["I", "1e", "2/3", "1/3", 0], ["O", "6l", 0.3318, 0.0438, 0.7931]], "relaxed_in": "r²SCAN", "before_relaxation": {"source": "a calculated one from the Alexandria database", "space_group": "P312", "cell": {"a": 5.323, "c": 5.434}, "sites": [["Ga", "1a", 0, 0, 0], ["Ac", "1d", "1/3", "2/3", 0.5], ["I", "1e", "2/3", "1/3", 0], ["O", "6l", 0.333, 0.0436, 0.7909]]}}, "values": {"formation_energy_eV_per_atom": -1.749, "energy_above_hull_meV_per_atom": 78, "cohesive_energy_eV_per_atom": 4.49, "band_gap_eV": 0.0, "states_at_fermi_level_per_eV_per_atom": null, "unenhanced_sommerfeld_coefficient_mJ_per_K2_per_mol_of_atoms": null, "density_g_per_cm3": 6.63, "volume_Å3_per_atom": 14.46, "magnetic_order": "ferromagnetic", "kind_of_order_is_decided_in_this_method": false, "net_moment_μB_per_formula_unit": 0.97, "formation_energy_with_spin_orbit_eV_per_atom": -1.738, "band_gap_with_spin_orbit_eV": 0.0, "states_at_fermi_level_with_spin_orbit_per_eV_per_atom": null, "dimensions_of_bonding": 3, "is_polar": false, "nearest_neighbours_Å": {"Ga–O": 1.99, "I–O": 2.0, "Ac–O": 2.55}, "neighbours": {"Ga": "6 O at 1.99 Å [GaO₆ octahedron, angles 81 to 97°]", "Ac": "6 O at 2.55 Å [AcO₆ octahedron, angles 85 to 95°]", "I": "6 O at 2.00 Å [IO₆ octahedron, angles 81 to 97°]", "O": "1 Ga at 1.99 Å, 1 I at 2.00 Å (Ga–O–I 99°) and 1 Ac at 2.55 Å"}, "lowest_mixture_of_other_formulas": [{"formula": "Ac3I2O10", "space_group": "I4/mmm", "share_of_atoms": 0.476, "formation_energy_eV_per_atom": -2.149, "structure_is_by_analogy": true}, {"formula": "Ga2O3", "space_group": "C2/m", "share_of_atoms": 0.278, "formation_energy_eV_per_atom": -2.087, "structure_is_from": "the Materials Project"}, {"formula": "Ac(IO3)3", "space_group": "P2_1/c", "share_of_atoms": 0.206, "formation_energy_eV_per_atom": -1.081, "structure_is_by_analogy": true}, {"formula": "O2", "space_group": "C2/m", "share_of_atoms": 0.04, "formation_energy_eV_per_atom": -0.028, "structure_is_from": "the Materials Project"}], "energy_above_that_mixture_meV_per_atom": 78}, "notes_on_the_results": {"notes": ["Through its 6 O, Ga shares edges with 3 I, and corners with 6 Ac. Through its 6 O, Ac shares corners with 6 Ga and 6 I. Through its 6 O, I shares edges with 3 Ga, and corners with 6 Ac.", "The formation energy is relative to α-Ga, fcc Ac, solid I₂ and O₂ molecules.", "The magnetic order is undecided, since a rougher run with opposed spins, which are slight within the atomic spheres, ended near or below parallel spins and wasn't followed up.", "It has no gap, as the valence and conduction bands overlap, by at least 0.19 eV.", "With spin–orbit coupling it has no gap, as the valence and conduction bands, of both spins together, overlap by at least 0.21 eV. Without it there is none, as they overlap by at least 0.19 eV. The two overlaps come from different k-points, so a change in them needn't all be the coupling's.", "No value is given for the states at the Fermi level or the Sommerfeld coefficient, since the states vary too steeply with energy there for an average to describe them."]}, "run_times": {"relaxation_and_ground_state": ["The learned potential PET-MAD, first guess at the structure, which DFT may not use (9 atoms): 14 s on 4 vCPUs (Intel Xeon).", "Our DFT code, r²SCAN single point, 6 runs (9 atoms): from 24 s (294 k-points, light settings) to 2.8 min (294 k-points, spin-polarised, light settings) on 4 vCPUs (Intel Xeon), summing to 6.0 min.", "Our DFT code, r²SCAN single point, 5 runs (spin-polarised): from 10 s (18 atoms, 147 k-points, light settings) to 3.0 min (9 atoms, 294 k-points, light settings) on 16 vCPUs (Intel Xeon), summing to 4.3 min.", "Our DFT code, r²SCAN relaxation, 2 runs (9 atoms, 7×7×7 k-mesh): 12 s (5 steps) and 59 s (spin-polarised, 6 steps) on 16 vCPUs.", "Our DFT code, r²SCAN single point with band energies, 5 runs (9 atoms, 900 k-points, spin-polarised): from 15 s (bands at 15 k-points) to 77 s (bands at 689 k-points) on 16 vCPUs, summing to 3.0 min.", "Our DFT code, r²SCAN single point with density of states (9 atoms, 6×6×6 k-mesh, 12×12×12 k-mesh for the density of states, spin-polarised): 23 s on 16 vCPUs (Intel Xeon).", "Our DFT code, r²SCAN+SOC single point with density of states (9 atoms, 6×6×6 k-mesh, 12×12×12 k-mesh for the density of states): 3.1 min on 16 vCPUs (Intel Xeon).", "Our DFT code, r²SCAN+SOC single point with band energies (9 atoms, 6×6×6 k-mesh, bands at 17 k-points): 71 s on 16 vCPUs (Intel Xeon).", "Together these used 3.9 vCPU-hours."]}}